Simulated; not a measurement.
{"material": "amorphous SiO₂/largely crystalline HfO₂ with an oxide layer of 50% Mo and 50% P", "family": "dipole layers between amorphous silica and largely crystalline hafnia", "design": {"dopant": "Mo", "codopant": "P", "share": 50}, "added_cations_1e14_per_cm2": {"Mo": 3.63, "P": 3.63}, "method": "Learned potentials made this structure. NEP89 quenched the two films, and PET-MAD relaxed them, and then, with every mass set to 25 u, melted the middle of the stack at 5000 K, held it at 3200 K for 4.5 ps, cooled it to 1400 K in 9 ps and then to 100 K, and relaxed it. r²SCAN at 500 eV (PAW, Γ point, dipole correction) then relaxed it for up to 12 steps, towards 0.12 eV/Å. Atoms tagged 0 stayed where the potentials put them, and those tagged 2 moved as one body. The undoped stacks' and crystalline oxides' values were calculated beforehand in the DFT code, with the same PAW files. A threshold shift is the vacuum step of a blank, which is the same stack with a layer of HfO₂, less this stack's. In trials with P alone, no chain of bonds joined the silica to the hafnia in 3 of 16 cells. The shift of such a cell is that of two separate faces with the oxide between them, and not of a bonded gate stack.", "check_against_measurements": "This method missed its check: for six elements, differences between mean shifts were 0.32 V off, where 0.25 was allowed and predicting no change gives 0.44. That supports a large change's direction, and not its size. The other quantities are unchecked. No measured shift was compared for Mo. No measured shift was compared for P.", "limits": "There is no silicon channel, gate metal or fixed charge, and the layer was put at the interface by hand. The potentials have no explicit long-range electrostatics. PET-MAD's energies favour large dipoles more than r²SCAN's do, so it probably exaggerates differences between layers. The slab's free faces can set its gap. The melt's height is fixed by an assumed volume for each oxide, which the added thickness mostly repeats.", "note": "This is one small glass. Its step scatters from glass to glass by 0.6 to 1.2 V, depending on the layer, so only the mean of many is a prediction. A state's shares are as the DFT code divides it among the atoms, and another division would give other shares.", "zero_of_the_shifts": "The blank only adds HfO₂ to HfO₂, which should shift nothing, yet its vacuum step lies 0.26 ± 0.05 V from that of the stack with no layer, for an unknown cause. So the zero of these shifts is unsure by about that much, and those from the blank were mostly more negative than the measured ones.", "threshold_shift_of_all_cells_V": {"mean": -0.335, "standard_error": 0.084, "cells": 124, "mean_from_the_stack_with_no_layer": -0.061}, "r2SCAN": {"vacuum_step_hafnia_less_silica_eV": -1.347, "slab_gap_eV": 2.257, "highest_filled_state_shares": {"Si": 0.0, "O": 0.94, "Hf": 0.0, "Mo": 0.01, "P": 0.05}, "lowest_empty_state_shares": {"Si": 0.0, "O": 0.36, "Hf": 0.04, "Mo": 0.6, "P": 0.0}, "threshold_shift_V": -0.253, "largest_force_left_eV_per_angstrom": 0.103, "dopants": {"Mo": {"effective_coordination_number": 4.28, "oxygen_bond_angstrom": 1.831, "share_of_its_oxygens_on_Si": 0.0, "share_of_its_oxygens_on_Hf": 0.67}, "P": {"effective_coordination_number": 3.94, "oxygen_bond_angstrom": 1.536, "share_of_its_oxygens_on_Si": 0.12, "share_of_its_oxygens_on_Hf": 0.5}}, "Si_O_Si_bridges": 47, "oxygens_on_one_Si": 2, "O_O_bonds": 0}, "structure_from_the_learned_potentials": {"cell_angstrom": [10.5, 10.5, 30.0], "elements": "Si Si Si Si O Si O O O O O O O O Si O Si O O O O Si Si O Si O Si Si O Si O Si O O Si O O Si Si O Si O O O Si O Si O O O O O O O O Si O O O Si O O O O O O Si O O O Si O O O O Hf Hf Hf O O Hf O Hf O Hf O O Hf O O Hf Hf O O Hf Hf O O Hf Hf O O O O Hf O O Hf O Hf O O Hf O O O O O O O Hf O O O O Hf Hf O O O O O Hf Hf O O O O O O O O Hf Hf O O O O Mo O O O P P O Mo O O O O O O O O O O Mo P Mo O O O P O", "tags": "101101010100101010011001100100000010100100011100110111110010110101011110122222222111122111122121111111221112212121212212111211212211122212122222111111111111111111111111111111", "positions_angstrom": [[5.211, 9.848, 11.473], [0.029, 0.477, 5.993], [3.896, 1.868, 11.52], [1.386, 1.137, 9.682], [0.359, 4.674, 5.353], [9.267, 2.504, 10.761], [9.82, 3.483, 7.376], [8.622, 1.158, 11.435], [0.684, 6.24, 7.563], [6.807, 9.62, 11.637], [0.181, 1.954, 5.341], [3.672, 9.9, 7.645], [10.154, 7.564, 9.855], [10.15, 7.222, 5.364], [4.39, 3.879, 9.319], [7.643, 7.976, 5.442], [10.293, 6.225, 8.919], [6.54, 6.491, 7.24], [8.519, 3.264, 5.073], [4.919, 10.205, 9.908], [1.344, 8.264, 11.853], [5.299, 6.483, 8.252], [2.772, 0.63, 7.043], [3.506, 2.754, 12.848], [8.289, 10.078, 11.128], [7.267, 3.893, 7.295], [9.726, 9.904, 8.514], [1.961, 5.075, 10.793], [4.418, 3.445, 7.744], [9.18, 8.419, 5.869], [9.658, 9.838, 5.193], [4.358, 3.107, 6.174], [4.987, 6.878, 5.162], [2.139, 1.494, 8.271], [10.256, 4.818, 12.588], [1.559, 10.446, 6.201], [4.167, 8.628, 11.891], [0.732, 6.16, 5.933], [6.57, 6.749, 5.652], [5.233, 7.959, 8.862], [3.713, 6.039, 5.824], [9.44, 8.628, 7.488], [3.912, 6.239, 7.428], [4.79, 2.714, 10.413], [4.146, 9.151, 8.971], [2.897, 6.361, 11.122], [8.556, 4.02, 8.25], [9.779, 0.637, 7.437], [4.794, 0.714, 12.217], [9.931, 6.401, 12.267], [2.232, 6.563, 5.432], [0.249, 2.182, 10.167], [5.307, 5.254, 9.348], [9.324, 9.039, 11.848], [8.355, 3.079, 9.543], [10.311, 7.804, 11.488], [7.074, 5.351, 5.002], [8.817, 5.601, 8.573], [9.342, 3.724, 11.821], [9.993, 3.36, 5.764], [0.619, 5.258, 9.908], [2.555, 1.196, 10.832], [3.708, 4.437, 5.476], [0.586, 10.206, 9.417], [3.584, 1.677, 6.085], [1.322, 4.551, 12.204], [7.146, 3.866, 5.67], [2.874, 4.135, 9.861], [2.821, 8.559, 9.689], [8.453, 9.941, 9.511], [2.814, 7.977, 11.206], [5.812, 2.971, 5.44], [2.252, 5.517, 19.524], [0.755, 6.75, 24.945], [7.758, 6.75, 24.938], [4.258, 0.131, 23.468], [6.007, 2.796, 24.568], [7.757, 0.133, 23.469], [6.007, 4.266, 23.176], [9.509, 6.795, 22.983], [9.506, 2.795, 24.575], [10.025, 0.964, 19.062], [4.268, 9.626, 19.521], [9.437, 3.772, 19.831], [0.605, 9.814, 19.54], [6.008, 6.794, 22.982], [9.508, 4.267, 23.184], [4.16, 4.567, 19.157], [6.847, 1.768, 16.492], [4.186, 5.651, 21.245], [9.901, 7.058, 17.384], [7.758, 5.381, 23.465], [7.753, 3.943, 24.996], [0.819, 8.216, 20.866], [0.758, 5.383, 23.471], [7.378, 4.129, 19.829], [7.667, 2.963, 21.481], [4.186, 10.324, 17.385], [8.78, 1.522, 17.499], [2.413, 1.596, 20.913], [5.496, 3.175, 20.023], [7.643, 8.135, 20.582], [2.504, 1.547, 22.986], [2.506, 9.519, 23.184], [9.34, 1.89, 20.879], [0.756, 2.9, 21.033], [3.528, 1.331, 15.012], [0.755, 0.133, 23.471], [6.009, 1.544, 22.985], [5.88, 6.958, 20.836], [2.503, 6.798, 22.987], [2.822, 3.151, 19.769], [4.257, 5.382, 23.467], [5.962, 5.586, 19.406], [4.259, 6.748, 24.941], [2.471, 0.138, 19.524], [9.506, 9.518, 23.179], [4.258, 3.941, 24.994], [4.299, 0.618, 21.23], [6.008, 9.516, 23.178], [6.282, 1.461, 20.823], [7.947, 0.381, 21.381], [7.802, 5.71, 21.242], [0.757, 1.501, 24.946], [0.689, 5.702, 21.405], [9.576, 7.012, 20.821], [2.507, 2.795, 24.571], [0.663, 0.424, 21.332], [7.756, 9.192, 24.996], [0.754, 9.193, 24.996], [7.77, 7.493, 17.631], [3.815, 6.033, 17.625], [2.472, 6.974, 20.904], [2.506, 8.046, 24.572], [4.258, 9.19, 24.995], [0.757, 3.944, 24.998], [0.89, 3.66, 18.078], [7.757, 1.501, 24.945], [6.103, 10.395, 19.508], [4.256, 1.499, 24.94], [2.507, 4.268, 23.182], [9.506, 1.546, 22.989], [6.008, 8.044, 24.568], [9.506, 8.045, 24.569], [2.856, 7.996, 18.885], [1.393, 6.758, 17.259], [4.739, 9.49, 14.759], [7.244, 4.134, 17.633], [0.796, 4.242, 19.644], [1.604, 9.925, 15.205], [7.747, 2.036, 19.204], [5.688, 8.106, 18.961], [9.04, 4.311, 15.43], [2.843, 7.192, 17.504], [9.32, 5.572, 16.25], [3.541, 10.061, 15.764], [7.543, 4.244, 15.045], [4.758, 3.521, 17.389], [9.516, 8.481, 19.085], [10.084, 5.983, 19.151], [7.92, 10.143, 17.719], [3.248, 8.142, 16.384], [1.033, 9.611, 17.568], [5.087, 3.251, 14.746], [4.188, 8.25, 21.053], [10.002, 0.494, 16.154], [7.432, 8.802, 18.769], [0.403, 9.772, 16.172], [6.21, 3.391, 16.376], [10.088, 8.498, 15.912], [9.929, 4.484, 14.164], [9.398, 3.064, 16.224], [3.598, 2.825, 14.441], [2.57, 3.69, 15.007]]}, "structure_after_r2SCAN": {"cell_angstrom": [10.5, 10.5, 30.0], "elements": "Si Si Si Si O Si O O O O O O O O Si O Si O O O O Si Si O Si O Si Si O Si O Si O O Si O O Si Si O Si O O O Si O Si O O O O O O O O Si O O O Si O O O O O O Si O O O Si O O O O Hf Hf Hf O O Hf O Hf O Hf O O Hf O O Hf Hf O O Hf Hf O O Hf Hf O O O O Hf O O Hf O Hf O O Hf O O O O O O O Hf O O O O Hf Hf O O O O O Hf Hf O O O O O O O O Hf Hf O O O O Mo O O O P P O Mo O O O O O O O O O O Mo P Mo O O O P O", "tags": "101101010100101010011001100100000010100100011100110111110010110101011110122222222111122111122121111111221112212121212212111211212211122212122222111111111111111111111111111111", "positions_angstrom": [[5.205, 9.911, 11.477], [0.029, 0.477, 5.993], [3.909, 1.942, 11.439], [1.378, 1.153, 9.675], [0.359, 4.674, 5.353], [9.276, 2.53, 10.75], [9.82, 3.483, 7.376], [8.638, 1.189, 11.432], [0.684, 6.24, 7.563], [6.802, 9.692, 11.645], [0.181, 1.954, 5.341], [3.672, 9.9, 7.645], [10.174, 7.612, 9.8], [10.15, 7.222, 5.364], [4.426, 3.902, 9.29], [7.643, 7.976, 5.442], [10.29, 6.244, 8.905], [6.54, 6.491, 7.24], [8.519, 3.264, 5.073], [4.938, 10.226, 9.9], [1.348, 8.312, 11.83], [5.299, 6.483, 8.252], [2.772, 0.63, 7.043], [3.587, 2.98, 12.661], [8.284, 10.119, 11.117], [7.267, 3.893, 7.295], [9.726, 9.904, 8.514], [2.012, 5.125, 10.735], [4.418, 3.445, 7.744], [9.18, 8.419, 5.869], [9.658, 9.838, 5.193], [4.358, 3.107, 6.174], [4.987, 6.878, 5.162], [2.139, 1.494, 8.271], [10.325, 4.884, 12.47], [1.559, 10.446, 6.201], [4.156, 8.696, 11.901], [0.732, 6.16, 5.933], [6.57, 6.749, 5.652], [5.223, 7.958, 8.867], [3.713, 6.039, 5.824], [9.44, 8.628, 7.488], [3.912, 6.239, 7.428], [4.836, 2.706, 10.319], [4.161, 9.169, 8.972], [2.929, 6.419, 11.072], [8.556, 4.02, 8.25], [9.779, 0.637, 7.437], [4.772, 0.795, 12.179], [9.947, 6.449, 12.164], [2.232, 6.563, 5.432], [0.245, 2.207, 10.138], [5.349, 5.261, 9.342], [9.319, 9.068, 11.814], [8.343, 3.085, 9.541], [10.326, 7.862, 11.43], [7.074, 5.351, 5.002], [8.817, 5.601, 8.573], [9.38, 3.764, 11.79], [9.993, 3.36, 5.764], [0.644, 5.295, 9.884], [2.552, 1.249, 10.818], [3.708, 4.437, 5.476], [0.575, 10.221, 9.429], [3.584, 1.677, 6.085], [1.38, 4.587, 12.128], [7.146, 3.866, 5.67], [2.915, 4.175, 9.82], [2.823, 8.619, 9.69], [8.442, 9.968, 9.5], [2.822, 8.028, 11.199], [5.812, 2.971, 5.44], [2.453, 6.034, 19.184], [0.958, 7.306, 24.593], [7.961, 7.306, 24.586], [4.461, 0.687, 23.115], [6.21, 3.352, 24.216], [7.96, 0.689, 23.117], [6.21, 4.822, 22.823], [9.713, 7.351, 22.63], [9.71, 3.352, 24.222], [10.183, 1.42, 18.732], [4.473, 10.145, 19.168], [9.64, 4.268, 19.434], [0.812, 10.317, 19.185], [6.212, 7.35, 22.63], [9.711, 4.823, 22.832], [4.352, 5.054, 18.797], [6.961, 2.232, 16.224], [4.376, 6.182, 20.912], [10.074, 7.542, 17.038], [7.961, 5.937, 23.113], [7.956, 4.5, 24.643], [1.02, 8.732, 20.51], [0.961, 5.939, 23.118], [7.577, 4.651, 19.471], [7.861, 3.49, 21.12], [4.409, 10.725, 17.09], [8.906, 1.905, 17.194], [2.606, 2.106, 20.566], [5.692, 3.683, 19.664], [7.842, 8.65, 20.224], [2.707, 2.103, 22.633], [2.709, 10.075, 22.832], [9.536, 2.415, 20.533], [0.945, 3.42, 20.697], [3.696, 1.769, 14.876], [0.958, 0.69, 23.119], [6.212, 2.1, 22.633], [6.064, 7.483, 20.496], [2.707, 7.354, 22.635], [2.996, 3.682, 19.46], [4.46, 5.938, 23.114], [6.132, 6.095, 19.095], [4.462, 7.304, 24.588], [2.671, 0.646, 19.184], [9.709, 10.074, 22.827], [4.461, 4.497, 24.641], [4.493, 1.155, 20.882], [6.211, 10.072, 22.826], [6.478, 1.976, 20.465], [8.152, 0.914, 21.037], [8.017, 6.236, 20.886], [0.96, 2.057, 24.594], [0.88, 6.219, 21.05], [9.772, 7.526, 20.462], [2.71, 3.351, 24.219], [0.866, 0.941, 20.977], [7.959, 9.748, 24.643], [0.957, 9.749, 24.644], [7.947, 7.898, 17.315], [4.001, 6.5, 17.26], [2.672, 7.495, 20.553], [2.709, 8.602, 24.22], [4.461, 9.746, 24.642], [0.96, 4.5, 24.646], [1.125, 4.181, 17.732], [7.96, 2.057, 24.592], [6.315, 10.877, 19.181], [4.46, 2.055, 24.588], [2.71, 4.824, 22.83], [9.71, 2.103, 22.636], [6.211, 8.6, 24.216], [9.709, 8.601, 24.216], [3.058, 8.483, 18.518], [1.566, 7.228, 16.919], [4.968, 9.946, 14.489], [7.284, 4.685, 17.305], [1.004, 4.746, 19.296], [1.808, 10.376, 14.829], [7.926, 2.54, 18.864], [5.855, 8.581, 18.604], [9.15, 4.716, 15.253], [3.016, 7.651, 17.159], [9.447, 6.05, 15.931], [3.731, 10.463, 15.482], [7.692, 4.635, 14.773], [4.822, 3.911, 17.082], [9.718, 8.984, 18.709], [10.282, 6.489, 18.806], [8.055, 10.546, 17.298], [3.413, 8.573, 16.01], [1.278, 10.142, 17.206], [5.21, 3.689, 14.438], [4.38, 8.772, 20.706], [10.215, 0.994, 15.8], [7.593, 9.243, 18.406], [0.616, 10.273, 15.819], [6.296, 3.839, 16.082], [10.287, 8.996, 15.601], [10.118, 4.645, 14.059], [9.48, 3.563, 16.183], [3.721, 3.216, 14.225], [2.704, 4.115, 14.751]]}, "run_times": ["melt and quench of 2 cells with the learned potential PET-MAD, 64 runs (174 atoms): 2,265 to 5,448 s each on 4 vCPUs (AMD EPYC, Intel Xeon).", "r²SCAN relaxation, 127 runs (174 atoms): 117 to 1,138 s each on 16 vCPUs (AMD EPYC, Intel Xeon).", "HSE06 single point, 4 runs (174 atoms): 547 to 857 s each on 16 vCPUs (AMD EPYC)."]}